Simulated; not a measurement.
{"formula": "Li2Ag(CO3)2", "space_group": "P-1", "property": "magnetic ordering temperature, exchange couplings and magnons", "method": {"name": "r²SCAN fit to collinear orders' energies, with a classical Monte Carlo", "program": "The DFT code and UppASD 6.0.2", "known_error": "Our tests had too few crystals with such spins to give its error."}, "notes": ["These values belong to the calculated collinear order, which may well not be the real one, and another order would have others.", "The couplings are from the energies of collinear orders, with the relaxed crystal held. 14 runs were made, in cells of up to 22 atoms. The k-meshes have 72 to 90 points.", "The magnons are from linear spin-wave theory without anisotropy.", "The Curie–Weiss temperature is much rougher than an ordering temperature, and can have the wrong sign where couplings compete.", "A coupling's neighbours are the number of such pairs that an atom of its first site has, on average.", "With the same couplings, quantum spins S would have mean-field and Curie–Weiss temperatures (S + 1)/S times as large as these classical ones.", "The remaining notes are on the crystal's structure and ground state.", "r²SCAN can choose the wrong magnetic order, or give one to a crystal that really has none."], "caution": "Some of these results are doubtful; see the notes after them.", "values": {"neel_temperature_K": 3.8, "mean_field_temperature_K": 11, "curie_weiss_temperature_K": 8.0, "model_keeps_the_order": true, "magnon_bandwidth_meV": 11, "fastest_magnon_speed_km_per_s": 1.4, "slowest_magnon_speed_km_per_s": 0.08, "mean_spins_with_what_they_induce_μB": {"Ag": 1.0}, "chief_couplings": [{"pair": "Ag–Ag", "distance_Å": 4.79, "neighbours": 2, "spins": "parallel", "J_meV": 1.2}, {"pair": "Ag–Ag", "distance_Å": 4.95, "neighbours": 2, "spins": "opposed", "J_meV": -0.13}, {"pair": "Ag–Ag", "distance_Å": 4.99, "neighbours": 2, "spins": "opposed", "J_meV": -0.06}, {"pair": "Ag–Ag", "distance_Å": 5.84, "neighbours": 2, "spins": "parallel", "J_meV": 0.02}, {"pair": "Ag–Ag", "distance_Å": 6.75, "neighbours": 2, "spins": "opposed", "J_meV": 0.02}, {"pair": "Ag–Ag", "distance_Å": 7.14, "neighbours": 2, "spins": "parallel", "J_meV": -0.01}, {"pair": "Ag–Ag", "distance_Å": 7.21, "neighbours": 2, "spins": "opposed", "J_meV": -0.01}]}, "structure": {"cell": {"a": 4.785, "b": 4.951, "c": 5.837, "alpha": 77.01, "beta": 83.84, "gamma": 61.64}, "sites": [["Li", "2i", 0.2914, 0.463, 0.6486], ["Ag", "1a", 0, 0, 0], ["C", "2i", 0.3624, 0.2162, 0.2527], ["O", "2i", 0.0877, 0.2334, 0.233], ["O", "2i", 0.373, 0.4459, 0.3078], ["O", "2i", 0.3856, 0.0335, 0.7788]], "relaxed_in": "r²SCAN", "starting_structure": "a calculated one from the Alexandria database"}, "ground_state": {"method": "r²SCAN", "program": "dft", "energy_above_hull_meV_per_atom": 9, "magnetic_order": "antiferromagnetic", "kind_of_order_is_decided_in_this_method": false}, "notes_on_the_results": {"notes": ["They are fitted to E = −Σ J e·e over pairs of unit vectors, so a positive J favours parallel spins. There are 7 couplings, out to 7.2 Å, which take in those of longer bonds. They have as many terms as there are energies, so nothing tests the fit. Divalent silver is like divalent copper, for which KCuF₃ came out over four times too warm, and it has hardly been tested here.", "All of one atom's couplings add up to: Ag +2.80 meV. In such a sum each counts as positive where it favours this order. In the model, parallel spins lie 0.37 meV per spin above this order, with the structure held.", "In the model this order is stable against every small turn, so no spiral, canting or other order lies lower.", "In one direction its order has next to no stiffness, since its layers or chains are hardly coupled or since couplings cancel, and a lone layer or chain of such spins never quite orders. So the Monte Carlo's figure is only an estimate: the temperature at which the order spreads across the finite sample that was simulated, or across one of its layers. Whether and where the real crystal orders would depend on its anisotropy and on quantum fluctuations, which are left out.", "The remaining notes are on the crystal's structure and ground state.", "The magnetic order is undecided, since the lowest states are too close to rank with confidence.", "The gap depends on the order: in r²SCAN and on the same k-points, another state, with a net moment of 1.0 μB per formula unit, has a gap that is 0.09 eV narrower.", "Without a U, the gap in r²SCAN of a compound with moments on an open d shell can be several times too narrow."]}, "run_times": {"this_property": ["r²SCAN single point, 14 runs (22 atoms, spin-polarised): from 6 s to 21 s (both of those: 90 k-points) on 16 vCPUs, summing to 3.0 min.", "UppASD, classical Heisenberg Monte Carlo temperature scan with the model's ground state and spin waves (2 spins and 14 couplings per cell, supercells of some thousands of spins): 36 s on 16 vCPUs (AMD EPYC).", "Together these used 58 vCPU-minutes."]}}